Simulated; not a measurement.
{"formula": "Cs2S2O8", "space_group": "P2_1/c", "property": "effective masses", "method": {"name": "r²SCAN without spin–orbit coupling or phonons, as the bare bands' conductivity masses, averaged over each edge's carriers at 300 K", "program": "The DFT code and BoltzTraP2 26.3.1"}, "notes": ["A carrier's mass is the harmonic mean over directions.", "The distance to the next band is the least at one k-point, among the states within 0.1 eV of the edge.", "A density-of-states mass gives the effective density of states at 300 K, and can lie under the conductivity mass where a band isn't parabolic.", "Values are capped at 50 mₑ. A heavier mass is only rough, and the interpolation's noise can make it far too light.", "Coordinates of k are in the reciprocal axes of the conventional cell.", "The remaining notes are on the crystal's structure and ground state.", "The gap in r²SCAN is typically 20 to 30% too narrow, by our tests."], "caution": "Some of these results are doubtful; see the notes after them.", "values": {"electron_mass_mₑ": 32, "electron_masses_by_direction_mₑ": {"at 6° from a": 12, "along b": "over 50", "at 6° from the normal to the ab plane": "over 50"}, "electron_density_of_states_mass_mₑ": 19, "effective_density_of_conduction_states_at_300_K_per_cm3": 2.1e+21, "conduction_bottom_at": "zone-boundary point k = (0.5, 0, 0)", "distance_to_the_next_conduction_band_eV": 0.0, "hole_mass_mₑ": "over 50", "hole_masses_by_direction_mₑ": {"at 4° from c": "over 50", "at 4° from the normal to the bc plane": "over 50", "along b": "over 50"}, "hole_density_of_states_mass_mₑ": 28, "effective_density_of_valence_states_at_300_K_per_cm3": 3.6e+21, "valence_top_at": "Γ", "distance_to_the_next_valence_band_eV": 0.0}, "structure": {"cell": {"a": 6.466, "b": 8.428, "c": 9.923, "beta": 125.42}, "sites": [["Cs", "4e", 0.0871, 0.1232, 0.354], ["S", "4e", 0.4256, 0.6353, 0.6343], ["O", "4e", 0.2536, 0.5766, 0.6707], ["O", "4e", 0.3097, 0.1448, 0.7264], ["O", "4e", 0.3374, 0.7286, 0.025], ["O", "4e", 0.4117, 0.0184, 0.0231]], "relaxed_in": "r²SCAN", "starting_structure": "a calculated one from the Materials Project"}, "ground_state": {"method": "r²SCAN", "program": "dft", "energy_above_hull_meV_per_atom": 66, "magnetic_order": "none"}, "notes_on_the_results": {"notes": ["The conduction band comes within 0.02 eV of its bottom at a point near k = (0.42, 0, −0.29) too.", "Electrons, whose edge lies at the zone-boundary point k = (0.5, 0, 0): 12.2 mₑ at 6° from a, 130 along b and 240 at 6° from the normal to the ab plane, with a harmonic mean of 31.9. Their band comes within 0.02 eV of that edge at a point near k = (0.42, 0, −0.29), where the gap counts as direct. Their density-of-states mass, with all bands and valleys, is 19.3 mₑ. At the edge's own wavevector, the next band lies 0.04 eV higher. Among the states within 0.1 eV of the edge, that vertical distance falls to zero.", "The valence band comes within 0.02 eV of its top at a point near k = (0.42, 0, −0.29) too.", "Holes, whose edge lies at Γ: 56 mₑ at 4° from c, 81 at 4° from the normal to the bc plane and 100 along b, with a harmonic mean of 76. Their band comes within 0.02 eV of that edge at a point near k = (0.42, 0, −0.29), where the gap counts as direct. Their density-of-states mass, with all bands and valleys, is 27.5 mₑ. At the edge's own wavevector, the next band lies 0.07 eV lower. Among the states within 0.1 eV of the edge, that vertical distance falls to zero.", "HSE06 puts the valence top at zone-boundary point k = (0.5, 0, 0), so the holes' masses may differ from these.", "A check of the slopes at some points suggests that the interpolation makes the electrons about 11% too heavy.", "The remaining notes are on the crystal's structure and ground state.", "Learned potentials relaxed some other structures of this formula and put them higher, and DFT didn't calculate them, so one may still be lower."], "on_the_method": {"known_error": "We have no test on bands as narrow as its electrons' and holes', whose masses depend strongly on the functional, and whose real carriers often hop as small polarons."}}, "run_times": {"this_property": ["r²SCAN single point with band energies, 4 runs (24 atoms, 24 k-points): from 13 s (bands at 40 k-points) to 52 s (bands at 320 k-points) on 16 vCPUs (AMD EPYC), summing to 2.3 min.", "r²SCAN single point with band energies (24 atoms, 24 k-points, bands at 1 k-point): 13 s on 4 vCPUs (AMD EPYC).", "BoltzTraP2, band interpolation and Boltzmann transport (24 atoms, 8 bands, 120 irreducible k-points): 3 s on 4 vCPUs (AMD EPYC).", "Together these used 37 vCPU-minutes."]}}